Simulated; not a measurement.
{"formula": "V3Ni2Rh3", "space_group": "Immm", "property": "Bader charges", "method": {"name": "r²SCAN, with Bader's analysis of the density", "program": "our DFT code", "known_error": "In our tests on over 100 crystals, our DFT code's and VASP's mean charges of an element differed by 0.01 e in the median, and by about 0.3 e at most, in perchlorates, where our DFT code's match a calculation with all the electrons."}, "notes": ["Sites are numbered by element in the order of the structure's list, and are given only where an element's atoms differ by 0.05 e or more.", "A Bader charge is not an oxidation state: in a salt it's usually smaller, and in an alloy it also counts how the atoms share the space.", "Our own script averages the atoms' charges, and gives any maximum of the density on a bond between two like atoms of a non-metal or metalloid to those atoms.", "Electrons between the atoms, as in an electride, count as an atom's unless the density has a maximum there.", "The remaining notes are on the crystal's structure and ground state.", "r²SCAN can give a metal moments that are too large, or that the real one lacks, and can choose the wrong order."], "values": {"mean_charges_e": {"V": 1.14, "Ni": -0.32, "Rh": -0.93}, "charges_of_unlike_sites_e": {"Rh1": -0.99, "Rh2": -0.89}, "mean_basin_volumes_Å3": {"V": 9.5, "Ni": 11.8, "Rh": 16.6}}, "structure": {"cell": {"a": 3.555, "b": 3.739, "c": 15.322}, "sites": [["V", "2a", 0, 0, 0], ["V", "4j", 0.5, 0, 0.3645], ["Ni", "4i", 0, 0, 0.2516], ["Rh", "2c", 0.5, 0.5, 0], ["Rh", "4j", 0.5, 0, 0.1277]], "relaxed_in": "r²SCAN", "starting_structure": "a calculated one from the Alexandria database"}, "ground_state": {"method": "r²SCAN", "program": "our DFT code", "energy_above_hull_meV_per_atom": 50, "magnetic_order": "antiferromagnetic"}, "run_times": {"this_property": ["Our DFT code, r²SCAN single point with Bader charges (16 atoms, 512 k-points, spin-polarised): 3.0 min on 16 vCPUs (Intel Xeon)."]}}